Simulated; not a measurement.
{"formula": "MnAu4", "space_group": "Immm", "property": "orbital make-up of the electronic states", "method": {"name": "r²SCAN, with Löwdin's projections of the states", "program": "our DFT code", "known_error": "In our tests on 61 crystals, our DFT code and VASP agreed within 0.05 eV on a centre and 1 point on a share nine times in ten, but another choice of orbitals often changes a share by 10 to 60% of itself, and typically moves a centre by 0.1 eV, or by 0.3 for an early metal's d and 0.7 for a metal's p."}, "notes": ["Our DFT code projects the states on free atoms' orbitals, made orthogonal by Löwdin's method, and our own script averages over energy, so counts and shares are approximate.", "A shell's centre is the mean energy of the middle 80% of its filled states, over all its element's atoms, and its marks are the means around their 10% and 90% points. Its count includes its share of the bonds, so a formally empty shell has one too.", "Energies are from the Fermi level, and states are counted down to −12 eV. A shell may have gaps between its marks, so its centre is a mean and needn't be a level. Weight in a distant band can pull a mark far out, and the centre too.", "Densities of states are of both spins, and are converged to about 5%, except beside narrow peaks and in dips. Those at the Fermi level are averaged over about 0.1 eV, so beside a steep edge they take in its tail.", "These states are calculated without spin–orbit coupling, which would split Au 5d.", "The remaining notes are on the crystal's structure and ground state.", "r²SCAN can give a metal moments that are too large, or that the real one lacks, and can choose the wrong order."], "caution": "Some of these results are doubtful; see the notes after them.", "values": {"filled_shells": {"Mn 3d": {"electrons_per_atom": 5.5, "centre_eV": -3.41, "lower_mark_eV": -5.6, "upper_mark_eV": -1.9}, "Au 5d": {"electrons_per_atom": 9.7, "centre_eV": -4.55, "lower_mark_eV": -6.4, "upper_mark_eV": -2.6}}, "states_at_the_fermi_level_per_eV_per_atom": 0.26, "mean_states_per_eV_per_atom_in_ranges_from_the_fermi_level": {"−1.5 to 0 eV": 0.29, "−0.3 to 0 eV": 0.26, "0 to 0.3 eV": 0.26, "0 to 1.5 eV": 0.31}, "shares_at_the_fermi_level_percent": {"Au 5d": 18, "Mn 3d": 14, "the rest": 67}, "states_at_the_fermi_level_per_eV_per_atom_of_its_element": {"Mn 3d": 0.18, "Au 5d": 0.06}}, "structure": {"cell": {"a": 3.408, "b": 3.489, "c": 14.465}, "sites": [["Mn", "2a", 0, 0, 0], ["Au", "4i", 0, 0, 0.1983], ["Au", "4i", 0, 0, 0.4044]], "relaxed_in": "r²SCAN", "starting_structure": "a calculated one from the Alexandria database"}, "ground_state": {"method": "r²SCAN", "program": "our DFT code", "energy_above_hull_meV_per_atom": 16, "magnetic_order": "ferromagnetic"}, "notes_on_the_results": {"notes": ["Within 1.5 eV of the Fermi level the density of states, per eV and atom and averaged over about 0.1 eV, is highest (0.51) at the upper end of that range. Within 1.5 eV of the Fermi level it is lowest (0.25) at +0.05 eV.", "The rest of the states lies in shells that aren't named, such as most elements' outer s, or in no orbital, as between the atoms. At the Fermi level it is so large that the named shells are a poor description. Most metals' empty p shells aren't projected on, so their neighbours' counts and shares take in part of that weight.", "The remaining notes are on the crystal's structure and ground state.", "The crystal's structure is within 0.1 Å of space group I4/mmm.", "The crystal lies 16 meV per atom above another structure of this formula, one from the Materials Project in space group I4/m."]}, "run_times": {"this_property": ["Our DFT code, r²SCAN single point with density of states, 2 runs (5 atoms, 20×20×20 k-mesh for the density of states, spin-polarised): 60 s (11×11×11 k-mesh) and 1.8 min (16×16×16 k-mesh) on 16 vCPUs (AMD EPYC)."]}}